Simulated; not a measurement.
{"formula": "AgPO3", "space_group": "P2_1/c", "property": "point defect", "of": {"defect": "S on O's site", "site": ["O", "4e", 0.1174, 0.4928, 0.6679]}, "method": {"name": "r²SCAN supercell at one k-point, searched from several starting structures in PBEsol, corrected for its size, and set against HSE06's band edges", "program": "VASP 6.6.1, with our DFT code for the band edges and the permittivity, and pydefect 0.10.1 for the correction"}, "notes": ["O₂ is taken as no richer than at 1000 K and 1 bar, and all else is at 0 K.", "An electron that might trap itself beside it wasn't sought. Only the nearest neighbours are listed, so longer bonds may be left out. HSE06 often makes so wide a gap too narrow, by a few tenths of an eV or, in the widest, by over 2 eV, so levels may lie further from one edge or both than is given, and one just inside the true gap may be missed. The edges' error also passes into the formation energies of charged states, and of those with a shallow or localised carrier.", "The remaining notes are on the crystal's structure and ground state.", "A crystal with this formula and space group has been made, but this one began from another, predicted structure, and needn't have the same arrangement of atoms.", "r²SCAN puts Cu's and Ag's filled d levels too high, so such a compound's gap is typically 0.8 to 1.5 eV too narrow, and can close."], "caution": "Some of these results are doubtful; see the notes after them.", "structure": {"cell": {"a": 5.825, "b": 4.278, "c": 11.272, "beta": 109.72}, "sites": [["Ag", "4e", 0.1685, 0.139, 0.4222], ["P", "4e", 0.3563, 0.6277, 0.6709], ["O", "4e", 0.1174, 0.4928, 0.6679], ["O", "4e", 0.4335, 0.6309, 0.2868], ["O", "4e", 0.3842, 0.7256, 0.0565]], "relaxed_in": "r²SCAN", "starting_structure": "a calculated one from the Alexandria database"}, "values": {"host_band_gap_eV": 3.82, "stable_charges": [0], "transition_levels": [], "formation_energy_with_fermi_level_at_valence_band_top_eV": {"0": 0.45}, "formation_energy_with_fermi_level_in_mid_gap_eV": 0.45, "growth_for_these_energies": {"favours_the_defect": "most", "chemical_potentials_from_elements_at_0_K_eV": {"S": -0.04, "O": -1.77}, "in_equilibrium_with": ["solid Ag₂S from the Materials Project", "solid P₂O₅ from the Materials Project"]}}, "ground_state": {"method": "r²SCAN", "program": "our DFT code", "energy_above_hull_meV_per_atom": 14, "magnetic_order": "none"}, "notes_on_the_results": {"notes": ["Charges from +2 to −2 were calculated, in a supercell of 80 atoms whose images lie 10.4 Å apart. There, at one mean-value k-point, away from Γ, VASP relaxed 16 defect structures with PBEsol, and then, with r²SCAN, the best at each charge that the defect held. A relaxation stops, often at its first step in the second functional, once it is predicted to gain under 4 meV more in the first or 8 meV in the second, and that gain is counted. One that runs out of steps may have up to 50 meV left. The size correction (after Kumagai and Oba) uses a static permittivity of 7.1 to 10.5 by axis. Of three sites it is on the one that is lowest at a charge of 0, by 0.44 and 1.35 eV in PBEsol. Its other charges were started only there, and on another site its levels may differ.", "Aligned by the mean electrostatic potential, HSE06's valence-band top lies 0.89 eV below r²SCAN's, and its conduction-band bottom 0.42 eV above r²SCAN's, whose gap is 2.51 eV with the supercell's settings. Unless it is said below, a deep level stays put while those edges move, so its depth changes by that edge's shift.", "At a charge of 0, it has 1 P at 1.98 Å and 2 Ag at 2.41 to 2.68 Å, where O had 1 P at 1.50 Å and 2 Ag at 2.27 to 2.84 Å, and lies 0.4 Å off the site. At a charge of +1 the defect has the localised hole. 60% of its orbital is on one Ag, with 15% on one S nearby. The Ag's 3 bonds to O, of 2.26 to 2.56 Å, shorten by between 0.04 and 0.14 Å. The Ag moves 0.28 Å relative to those neighbours.", "The following capture's numbers are only for information, and aren't settled, since the energy of one of its two charges isn't. At a charge of +1 the defect can capture an electron from the conduction-band bottom, which frees 3.03 eV. The atoms then move, by 6.6 amu^½ Å in mass-weighted distance, and give 0.89 eV to phonons, so the emission peaks at 2.13 eV. Of that relaxation, 0.37 eV is the correction for the cell's size, mostly for the ions' polarisation beyond it. The motion and its forces are only those within the cell. By the forces that set off that motion, the phonons' mean energy is 61 meV, and so the Huang–Rhys factor is 15. That makes the band 0.55 eV wide at half its height in the cold, and 0.61 eV at 300 K. The two states' parabolas cross 1.3 eV up, which is the classical barrier to capture without light. Any error in HSE06's gap passes into these energies.", "A hole traps itself beside it by 0.80 eV, and in the perfect crystal by 0.66 eV, so the defect hardly binds it, and the energy and levels at a charge of +1 aren't counted.", "These numbers aren't settled, and are only for information. With the Fermi level at the valence-band top, the formation energy came out at −0.34 eV at a charge of +1. A localised carrier's energy is from an orbital of the distorted cell without it, and moves with its band edge from r²SCAN to HSE06. Counted from the valence-band top, the runs put the level (+1/0) at 0.80 eV.", "The remaining notes are on the crystal's structure and ground state.", "The crystal's relaxation moved far from the starting structure.", "The crystal lies 14 meV per atom above another structure of this formula, a measured one (COD 2229539) in space group P2_1/c too but with its atoms arranged differently."], "on_the_method": {"known_error": "This sort of defect wasn't checked systematically, but donors' levels deeper than 0.1 eV were 0.4 eV from measured ones on average, and anion vacancies' 0.6 eV; formation energies were 0.5 eV off for Schottky and Frenkel pairs, nearly all in halides, and a like calculation of neutral oxygen vacancies was 0.8 eV off."}}, "run_times": {"this_property": ["Our DFT code, r²SCAN single point (20 atoms, 36 k-points): 13 s on 4 vCPUs (Intel Xeon).", "Our DFT code, r²SCAN single point (20 atoms, 150 k-points): 10 s on 16 vCPUs (Intel Xeon).", "Our DFT code, HSE06 single point (20 atoms, 40 k-points): 70 s on 16 vCPUs (Intel Xeon).", "Our DFT code, r²SCAN single point with band energies (20 atoms, 80 k-points, bands at 4 k-points): 25 s on 4 vCPUs (Intel Xeon).", "Our DFT code, r²SCAN DFPT Γ-point phonons, permittivity and Born charges with their ground state (20 atoms, 60 k-points, further k-points of its own for the field's response): 87 s on 16 vCPUs (Intel Xeon).", "pydefect, finite-size charge corrections, 18 runs: 1 to 4 s each on 4 vCPUs (AMD EPYC), summing to 35 s.", "Its runs, timed or not, include those on the perfect crystal, and any on an element, but not those behind its hull of competing phases."]}}